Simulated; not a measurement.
{"formula": "Ba2Sm2Fe4O11", "space_group": "Cmmm", "property": "orbital make-up of the electronic states", "method": {"name": "r²SCAN+U (U = 2.5 eV on Fe), with Löwdin's projections of the states", "program": "our DFT code", "known_error": "In our tests on eleven compounds of Cr to Ni, VASP's U, which acts on other orbitals than our DFT code's, gave the d states 1 to 9 points more of the valence edge, in one made the lowest empty state another band's, and moved the d states' centre up by up to 0.4 eV and the anion's p down by up to 0.6 in the five where those were compared, while another choice of orbitals often changes a share by 10 to 60% of itself."}, "notes": ["Our DFT code projects the states on free atoms' orbitals, made orthogonal by Löwdin's method, and our own script averages over energy, so counts and shares are approximate.", "A shell's centre is the mean energy of the middle 80% of its filled states, over all its element's atoms, and its marks are the means around their 10% and 90% points. Its count includes its share of the bonds, so a formally empty shell has one too.", "What a shell has below the lowest energy that is counted, as in the 2s bands of N, O and F, is left out, so its count can be short.", "Energies are from the valence-band top, and states are counted down to −12 eV, or −17 for Ba 5p. A shell may have gaps between its marks, so its centre is a mean and needn't be a level. Weight in a distant band can pull a mark far out, and the centre too.", "The U lowers the filled states of the shell that it acts on and raises the empty ones, so these figures depend on its size.", "The shares of the highest filled and the lowest empty state are means over any states that are degenerate with them. Those within 0.3 eV can differ, since a flatter band nearby can outweigh that state.", "The rest of the states lies in shells that aren't named, such as most elements' outer s, or in no orbital, as between the atoms. Most metals' empty p shells aren't projected on, so their neighbours' counts and shares take in part of that weight.", "The empty d shell of Ba is projected on for the shares, and not for the counts.", "The d shells of Ba and Sm are wide enough to take in part of the neighbours' states, so their weight in the filled states can be too high.", "These states are calculated without spin–orbit coupling, which would split Ba 5p.", "The remaining notes are on the crystal's structure and ground state.", "A measured crystal that otherwise matches it is reported with a distortion to a lower symmetry, which the calculated one lacks.", "Sm is calculated as trivalent, with its 4f electrons held in the core, so their moment and levels are left out. Its PAW file is pslibrary's, regenerated with an added f projector that was set by agreement with VASP.", "Sm's empty 4f level may really lie below the conduction band, and narrow the gap.", "In our tests on oxides, the gap in r²SCAN with a U missed measured ones by 0.5 eV on average, and was about as often too wide as too narrow.", "r²SCAN+U can choose the wrong magnetic order, or give one to a crystal that really has none."], "structure": {"cell": {"a": 7.964, "b": 15.509, "c": 3.887}, "sites": [["Ba", "4e", 0.25, 0.25, 0], ["Sm", "4g", 0.2711, 0, 0], ["Fe", "4j", 0, 0.1235, 0.5], ["Fe", "4j", 0, 0.3765, 0.5], ["O", "2c", 0.5, 0, 0.5], ["O", "4i", 0, 0.0905, 0], ["O", "4i", 0, 0.3831, 0], ["O", "4j", 0, 0.2469, 0.5], ["O", "8q", 0.2413, 0.1037, 0.5]], "relaxed_in": "r²SCAN+U (U = 2.5 eV on Fe)", "starting_structure": "a measured one from the Crystallography Open Database"}, "values": {"filled_shells": {"Ba 5p": {"electrons_per_atom": 5.9, "centre_eV": -11.38, "lower_mark_eV": -11.7, "upper_mark_eV": -10.1}, "Sm 5d": {"electrons_per_atom": 1.2, "centre_eV": -3.06, "lower_mark_eV": -5.6, "upper_mark_eV": -1.4}, "Fe 3d": {"electrons_per_atom": 5.7, "centre_eV": -5.51, "lower_mark_eV": -6.7, "upper_mark_eV": -1.6}, "O 2p": {"electrons_per_atom": 5.2, "centre_eV": -2.63, "lower_mark_eV": -5.5, "upper_mark_eV": -1.0}}, "shares_within_0.3_eV_of_the_valence_band_top_percent": {"O 2p": 72, "Fe 3d": 23, "Sm 5d": 1, "the rest": 4}, "shares_within_0.3_eV_of_the_conduction_band_bottom_percent": {"Fe 3d": 80, "O 2p": 12, "Sm 5d": 2, "Ba 5d": 1, "the rest": 5}, "shares_of_the_highest_filled_state_percent": {"O 2p": 74, "Fe 3d": 22, "Sm 5d": 1, "the rest": 3}, "shares_of_the_lowest_empty_state_percent": {"Fe 3d": 64, "O 2p": 14, "Sm 5d": 10, "the rest": 11}}, "ground_state": {"method": "r²SCAN+U", "program": "our DFT code", "energy_above_hull_meV_per_atom": 19, "magnetic_order_without_4f_moments": "antiferromagnetic"}, "notes_on_the_results": {"notes": ["The highest energy at which Ba 5p holds most of the states is −11.01 eV, and the next band begins 3.80 eV above that.", "The remaining notes are on the crystal's structure and ground state.", "The crystal's relaxation began in space group Pmna with 38 atoms in the primitive cell, and ended within 0.03 Å of the higher symmetry of space group Cmmm."]}, "run_times": {"this_property": ["Our DFT code, r²SCAN+U single point with density of states, 2 runs (76 atoms, 48 k-points, 196-point k-mesh for the density of states, spin-polarised): 10 to 12 min each on 16 vCPUs (AMD EPYC).", "Of these, the runs added for the analysis of the shells (methods run: r²SCAN+U) used 3.2 vCPU-hours.", "Of these, the runs added for the analysis of the band edges (methods run: r²SCAN+U) used 2.7 vCPU-hours.", "A calculation may also rest on runs that weren't added for it."]}}